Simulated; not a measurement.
{"material": "amorphous Zr₅₄Ta₂₇Ti₁₉ oxide", "nominal_atomic_percent": {"O": 68.1, "Ta": 8.61, "Ti": 6.06, "Zr": 17.22}, "how_its_cells_were_made": "The learned potential PET-MAD-S 1.6 cooled 6 melts of about 98 atoms (starting temperature 4100 to 4500 K) at 89 to 99 K/ps, with its pressure corrected to DFT's, to 45% of their starting temperature, and then to 300 K in a few ps. VASP, in r²SCAN+rVV10 without spin, then relaxed each glass's atoms and volume at 0 K. Springs kept the hot anions from pairing. So fast a quench leaves more disorder than a real glass has, and the composition may really crystallise or unmix.", "cells": 6, "density": {"method": "The volume that VASP's r²SCAN+rVV10 gave after the learned potential's quench.", "known_error": "It was 4% from the measured density (root mean square) in 45 oxide glasses and dense films.", "g_per_cm3": 5.95}, "thermal_conductivity": {"method": "Calculated by the harmonic theory of Allen and Feldman, in r²SCAN+rVV10 without spin, by our plane-wave PAW DFT code. That relaxed each cell's atoms again at its volume, to 0.003 eV/Å, and found its force constants by perturbation theory, at 500 eV and Γ. They were interpolated to 4×4×4 wavevectors, with the long-ranged forces of the Born charges. A mode's diffusivity sums its couplings to the others by the heat flux, and we gave that sum's delta function a Gaussian's standard deviation of 1.1 to 1.2 meV, which is four spacings of the lower half of the modes. The modes have Bose–Einstein statistics, and the structure is frozen at every temperature. Anharmonicity, the long free paths of sound waves, any electrons' heat and a film's interfaces are left out.", "known_error": "It usually reads low, and it failed its check on films. For about 55 bulk oxide glasses at room temperature, it gave a median 0.8 of the measured value, and 0.65 to 1.1 for eight in ten. About a quarter of those were measured as diffusivities, which we multiplied by our own heat capacities. For 19 oxide and nitride films the median was 0.8 too, but that range was 0.5 to 1.6, and it predicted the changes between one laboratory's films no better than assuming none. In–Zn and In–Ga–Zn oxides read 0.45 to 0.75, and no oxide of Hf or Zr could be checked. Other temperatures are nearly unchecked, and the cold values can be much lower still, as Si₃N₄'s was at 100 K.", "numerical_tests": "In tests on three to fourteen oxide cells each, other k-points, a higher cutoff or HSE06 moved the value at 300 K by under 2%. Twice the atoms moved Al₂O₃'s by 2%, and SiO₂'s by −1 ± 8%. VASP's force constants, with our own sum, agreed within 3% in two cells.", "at_300_k_w_per_m_k": 0.91, "its_standard_error_over_the_cells": 0.02, "by_cell_at_300_k_w_per_m_k": {"1": 0.877, "2": 0.937, "3": 0.903, "4": 0.851, "5": 0.95, "6": 0.942}, "thermal_diffusivity_at_300_k_mm2_per_s": 0.37, "by_temperature_w_per_m_k": {"100 K": 0.431, "150 K": 0.611, "200 K": 0.744, "250 K": 0.841, "300 K": 0.91, "400 K": 0.998, "500 K": 1.05, "600 K": 1.08}}, "minimum_thermal_conductivity": {"method": "Cahill and Pohl's formula, for comparison, with the speeds of sound from Voigt's averages of VASP's r²SCAN+rVV10 elastic constants. For those a learned potential proposed how the ions follow a strain.", "known_error": "For about 75 oxides and nitrides, the value at 300 K was a median 1.0 times the measured one, and 0.7 to 1.6 for eight in ten. Such cells' Young's moduli average about a fifth under the measured ones, so the speeds are probably a tenth low.", "longitudinal_and_transverse_speeds_km_per_s": [5.22, 2.7], "at_300_k_w_per_m_k": 0.97, "at_high_temperature_w_per_m_k": 1.1}, "thermodynamics": {"method": "Our harmonic sums over the same r²SCAN+rVV10 modes of our DFT code, at constant volume.", "known_error": "They weren't checked against measurements. They leave out anharmonicity, expansion, the glass transition and the configurational entropy.", "heat_capacity_j_per_g_k": {"100 K": 0.162, "150 K": 0.252, "200 K": 0.322, "250 K": 0.375, "300 K": 0.413, "400 K": 0.463, "500 K": 0.491, "600 K": 0.509}, "vibrational_entropy_at_300_k_j_per_k_and_mole_of_atoms": 18.9, "zero_point_energy_mev_per_atom": 70.7}, "vibrations": {"method": "Our sums over the same harmonic r²SCAN+rVV10 modes and Allen–Feldman diffusivities of our DFT code, with the cells pooled. A participation ratio is 1 where all atoms share a mode's energy equally.", "known_error": "They weren't checked against measurements. In four cells of various glasses, VASP's wavenumbers agreed within about 5 cm⁻¹ (root mean square). So small a cell describes the lowest band poorly, and overstates a localised mode's participation ratio.", "columns": ["per cent of the modes", "their mean diffusivity in mm²/s", "per cent of the conductivity at 300 K", "their mean participation ratio at Γ", "per cent of the infrared intensity at Γ, by the Born charges of every cell"], "by_wavenumber_per_cm": {"0 to 50": [1.4, 0.981, 5.0, 0.22, 0.1], "50 to 100": [6.2, 0.544, 12.1, 0.24, 0.6], "100 to 150": [8.3, 0.455, 13.3, 0.31, 1.6], "150 to 200": [8.6, 0.405, 12.0, 0.38, 3.1], "200 to 250": [9.0, 0.37, 11.0, 0.42, 5.9], "250 to 300": [8.7, 0.339, 9.3, 0.42, 8.7], "300 to 350": [7.7, 0.315, 7.2, 0.42, 11.6], "350 to 400": [7.6, 0.307, 6.5, 0.4, 12.1], "400 to 450": [7.2, 0.293, 5.5, 0.37, 10.6], "450 to 500": [6.7, 0.278, 4.5, 0.32, 9.9], "500 to 550": [5.8, 0.274, 3.5, 0.3, 7.7], "550 to 600": [5.0, 0.275, 2.7, 0.28, 7.6], "600 to 650": [4.4, 0.293, 2.3, 0.27, 6.7], "650 to 700": [3.0, 0.315, 1.5, 0.27, 5.1], "700 to 750": [2.7, 0.34, 1.3, 0.29, 2.4], "750 to 800": [2.6, 0.328, 1.1, 0.24, 2.2], "800 to 850": [2.3, 0.246, 0.7, 0.17, 1.9], "850 to 900": [1.6, 0.175, 0.3, 0.09, 1.2], "900 to 950": [0.9, 0.104, 0.1, 0.07, 0.8], "950 to 1000": [0.2, 0.069, 0.0, 0.02, 0.3]}}, "dielectric_response": {"method": "Perturbation theory in r²SCAN+rVV10 by our DFT code, on a shifted 2×2×2 mesh, with the ions' part from the harmonic modes at Γ. One soft mode can dominate that part in a cell, so these are medians over every cell.", "known_error": "These weren't themselves checked against measurements. In 356 oxide cells both constants were a median 2% above those of a method in VASP, whose static constant erred by about 25% against measured oxides. That one was 1.6 to 1.8 times too high for five of nine films with much La or Zr, and only 0.4 to 0.6 of the four highest measured constants, those of Nb₂O₅, SrTa₂O₆, LaLuO₃ and a bismuth borate.", "electronic_dielectric_constant": 4.72, "static_dielectric_constant": 22.1, "mean_born_charges_e": {"O": -2.55, "Ta": 6.02, "Ti": 4.8, "Zr": 5.36}}, "run_times": ["r²SCAN+rVV10 relaxation, perturbation theory with a field and Allen–Feldman sums in our DFT code, 6 runs (97 to 104 atoms): 458 to 692 s each on 16 vCPUs (AMD EPYC)."]}